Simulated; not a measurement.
{"formula": "AgAlO2", "space_group": "Pna2_1", "property": "surface energy and band edges", "of": {"face": "(0 1 0)", "termination": "O, with AgAl at 0.43 Å beneath it as cut"}, "method": {"name": "r²SCAN on a slab, with HSE06 for the band edges that are marked so", "program": "dft", "known_error": "In our tests on ten faces, ionisation energies were on average 0.4 eV off in HSE06 and 0.8 in r²SCAN, and up to 1.1 and 1.7 too low (MgO), and seven faces' affinities 0.3 and 0.4 eV off on average, and up to 0.9 and 1.2; the surface energy is untested."}, "notes": ["The band edges are the crystal's own, and leave out the face's states in the gap.", "The cut breaks 6.8 Ag–O (2.37 Å) and 6.8 Al–O (1.75 Å) bonds per nm², for the two new faces together.", "The slab is bare and stoichiometric. A learned potential (PET-OMat) chose its cut and starting positions, from which r²SCAN relaxed it, with its middle held. A reconstruction may have been missed.", "The remaining notes are on the crystal's structure and ground state.", "A real form can lie above another if it is made at high pressure or temperature. DFT can also misrank two forms, as r²SCAN puts rutile above anatase, and hcp Co above bcc.", "r²SCAN puts Cu's and Ag's filled d levels too high, so such a compound's gap is typically 0.8 to 1.5 eV too narrow, and can close."], "caution": "Some of these results are doubtful; see the notes after them.", "structure": {"cell": {"a": 5.395, "b": 6.97, "c": 5.417}, "sites": [["Ag", "4a", 0.053, 0.135, 0], ["Al", "4a", 0.0643, 0.6245, -0.0002], ["O", "4a", 0.0313, 0.5682, 0.3145], ["O", "4a", 0.1217, 0.1735, 0.4355]], "relaxed_in": "r²SCAN", "starting_structure": "a measured one from the Crystallography Open Database", "slab": {"atoms": 48, "thickness_A": 20.9, "surface_cell": {"a": 5.39, "b": 5.42, "gamma": 90.0}}}, "values": {"surface_energy_J_per_m2": 1.59, "ionisation_energy_eV": 6.56, "electron_affinity_eV": 5.28, "ionisation_energy_hse06_eV": 7.38, "electron_affinity_hse06_eV": 4.99, "gap_at_face_eV": 1.18, "filled_surface_states_above_valence_top_eV": 0.1, "tensile_surface_stress_averaged_over_directions_N_per_m": -0.8, "outer_atoms_move_out_from_slab_middle_A": {"O": 0.17}}, "ground_state": {"method": "r²SCAN", "program": "dft", "energy_above_hull_meV_per_atom": 83, "magnetic_order": "none"}, "notes_on_the_results": {"notes": ["Relaxing moves Ag atoms by up to 1.0 Å, so the values are of a face that has rearranged, and may no longer end as it was cut.", "Another cut of this face gives 1.56 J/m².", "The remaining notes are on the crystal's structure and ground state.", "The crystal lies 83 meV per atom above another structure of this formula, a measured one (COD 1509232) in space group P6_3/mmc."]}, "run_times": {"this_property": ["The learned potential PET-OMat, first guess at the structure, which DFT may not use (16 atoms): 8 s on 4 vCPUs (AMD EPYC).", "The learned potential PET-OMat, screening and relaxations of candidate slabs, 3 runs (at most 128 atoms): from 2.2 min (1 face) to 15 min (13 faces) on 16 vCPUs (AMD EPYC), summing to 20 min.", "r²SCAN single point, 10 runs: from 16 s (48 atoms, 6 k-points, cell with vacuum) to 9.6 min (160 atoms, 35 k-points, cell with vacuum) on 16 vCPUs, summing to 19 min.", "r²SCAN single point, 12 runs: from 11 s (16 atoms, 72 k-points) to 35 s (32 atoms, 12 k-points, cell with vacuum) on 4 vCPUs (AMD EPYC), summing to 4.8 min.", "r²SCAN relaxation in a fixed cell, 8 runs (cell with vacuum): from 16 s (32 atoms, 9 k-points, 7 steps) to 2.5 min (80 atoms, 15 k-points, 8 steps) on 16 vCPUs, summing to 5.5 min.", "r²SCAN single point with band energies, 4 runs (cell with vacuum): from 66 s (48 atoms, 16 k-points, bands at 28 k-points) to 2.7 min (80 atoms, 24 k-points, bands at 29 k-points) on 16 vCPUs (AMD EPYC), summing to 6.5 min.", "r²SCAN single point with band energies, 2 runs (16 atoms, bands at 1 k-point): 10 s (32 k-points) and 14 s (90 k-points) on 4 vCPUs (AMD EPYC).", "HSE06 single point (16 atoms, 90 k-points): 22 s on 16 vCPUs (AMD EPYC).", "HSE06 single point, 4 runs (cell with vacuum): from 2.5 min (32 atoms, 9 k-points) to 14 min (48 atoms, 6 k-points) on 16 vCPUs (AMD EPYC), summing to 24 min.", "Together these used 21 vCPU-hours.", "These runs were for 5 cuts of its faces together."]}}